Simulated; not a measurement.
{"formula": "C3H8O6P2Zn", "space_group": "P2_1/c", "property": "electric field gradients and quadrupole couplings", "method": {"name": "r²SCAN+rVV10", "program": "dft", "known_error": "In our tests on 74 crystals, 83 quadrupole couplings of various elements lay typically 10% from the measured ones, and within 25% four times in five, though small ones can be far off."}, "notes": ["The gradients are for atoms at rest. Vzz is the tensor's principal value of largest size. A coupling is the size of eQVzz/h, for the isotope's tabulated quadrupole moment Q (Stone, IAEA, INDC(NDS)-0833, 2021). A site's number counts its element's sites in the structure's order.", "Our tests had no ²H. Where water or a CH₃, NH₃ or NH₄ group turns, a measured coupling is an average, and can be far smaller.", "The remaining notes are on the crystal's structure and ground state.", "The gap in r²SCAN+rVV10 is typically 20 to 30% too narrow, by our tests."], "caution": "Some of these results are doubtful; see the notes after them.", "structure": {"cell": {"a": 8.584, "b": 4.99, "c": 19.429, "beta": 114.15}, "sites": [["Zn", "4e", 0.1257, 0.0798, 0.1906], ["H", "4e", 0.1102, 0.1566, 0.5182], ["H", "4e", 0.1246, 0.7039, 0.4657], ["H", "4e", 0.1319, 0.1127, 0.3884], ["H", "4e", 0.3323, 0.1858, 0.5549], ["H", "4e", 0.3477, 0.7086, 0.5091], ["H", "4e", 0.355, 0.1139, 0.4336], ["H", "4e", 0.4632, 0.0249, 0.8615], ["H", "4e", 0.4661, 0.1013, 0.3121], ["C", "4e", 0.2286, 0.0405, 0.5412], ["C", "4e", 0.2354, 0.6625, 0.9834], ["C", "4e", 0.2431, 0.5176, 0.9156], ["P", "4e", 0.2534, 0.7332, 0.8441], ["P", "4e", 0.2502, 0.6086, 0.1286], ["O", "4e", 0.0962, 0.5932, 0.3088], ["O", "4e", 0.1276, 0.6574, 0.6115], ["O", "4e", 0.2379, 0.0989, 0.6825], ["O", "4e", 0.2896, 0.5641, 0.7865], ["O", "4e", 0.4161, 0.5916, 0.3896], ["O", "4e", 0.438, 0.7332, 0.1655]], "relaxed_in": "r²SCAN+rVV10", "starting_structure": "a measured one from the Crystallography Open Database"}, "values": {"sites": {"Zn": {"Vzz_1e21_V_per_m2": 2.15, "asymmetry": 0.99, "isotope": "67Zn", "quadrupole_coupling_size_MHz": 6.35, "highest_NQR_line_MHz": 1.68}, "H1": {"Vzz_1e21_V_per_m2": 2.73, "asymmetry": 0.03, "isotope": "2H", "quadrupole_coupling_size_MHz": 0.189, "highest_NQR_line_MHz": 0.143}, "H2": {"Vzz_1e21_V_per_m2": 2.68, "asymmetry": 0.03, "isotope": "2H", "quadrupole_coupling_size_MHz": 0.185, "highest_NQR_line_MHz": 0.14}, "H3": {"Vzz_1e21_V_per_m2": 2.66, "asymmetry": 0.02, "isotope": "2H", "quadrupole_coupling_size_MHz": 0.184, "highest_NQR_line_MHz": 0.139}, "H4": {"Vzz_1e21_V_per_m2": 2.66, "asymmetry": 0.03, "isotope": "2H", "quadrupole_coupling_size_MHz": 0.184, "highest_NQR_line_MHz": 0.139}, "H5": {"Vzz_1e21_V_per_m2": 2.68, "asymmetry": 0.03, "isotope": "2H", "quadrupole_coupling_size_MHz": 0.186, "highest_NQR_line_MHz": 0.141}, "H6": {"Vzz_1e21_V_per_m2": 2.72, "asymmetry": 0.04, "isotope": "2H", "quadrupole_coupling_size_MHz": 0.188, "highest_NQR_line_MHz": 0.143}, "H7": {"Vzz_1e21_V_per_m2": 3.13, "asymmetry": 0.07, "isotope": "2H", "quadrupole_coupling_size_MHz": 0.216, "highest_NQR_line_MHz": 0.166}, "H8": {"Vzz_1e21_V_per_m2": 2.66, "asymmetry": 0.12, "isotope": "2H", "quadrupole_coupling_size_MHz": 0.184, "highest_NQR_line_MHz": 0.143}, "C1": {"Vzz_1e21_V_per_m2": 0.62, "asymmetry": 0.71}, "C2": {"Vzz_1e21_V_per_m2": 1.1, "asymmetry": 0.89}, "C3": {"Vzz_1e21_V_per_m2": -0.51, "asymmetry": 0.94}, "P1": {"Vzz_1e21_V_per_m2": 4.08, "asymmetry": 0.72}, "P2": {"Vzz_1e21_V_per_m2": 4.9, "asymmetry": 0.47}, "O1": {"Vzz_1e21_V_per_m2": 9.4, "asymmetry": 0.32, "isotope": "17O", "quadrupole_coupling_size_MHz": 5.82, "highest_NQR_line_MHz": 1.71}, "O2": {"Vzz_1e21_V_per_m2": 8.3, "asymmetry": 0.42, "isotope": "17O", "quadrupole_coupling_size_MHz": 5.14, "highest_NQR_line_MHz": 1.49}, "O3": {"Vzz_1e21_V_per_m2": 9.51, "asymmetry": 0.19, "isotope": "17O", "quadrupole_coupling_size_MHz": 5.89, "highest_NQR_line_MHz": 1.75}, "O4": {"Vzz_1e21_V_per_m2": 8.69, "asymmetry": 0.53, "isotope": "17O", "quadrupole_coupling_size_MHz": 5.38, "highest_NQR_line_MHz": 1.54}, "O5": {"Vzz_1e21_V_per_m2": 12.3, "asymmetry": 0.75, "isotope": "17O", "quadrupole_coupling_size_MHz": 7.59, "highest_NQR_line_MHz": 2.09}, "O6": {"Vzz_1e21_V_per_m2": 11.1, "asymmetry": 0.91, "isotope": "17O", "quadrupole_coupling_size_MHz": 6.88, "highest_NQR_line_MHz": 1.85}}}, "ground_state": {"method": "r²SCAN+rVV10", "program": "dft", "energy_above_hull_meV_per_atom": 41, "magnetic_order": "none"}, "notes_on_the_results": {"notes": ["Where the asymmetry is near 1, Vzz's sign and axis say little."]}, "run_times": {"this_property": ["r²SCAN+rVV10 single point with electric field gradients (80 atoms, 70 k-points): 48 s on 16 vCPUs (AMD EPYC)."]}}